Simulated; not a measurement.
{"molecule": "SiF(OEt)", "what": "The cross section and rate for the ionisation of ethoxofluorosilicon by electrons, with its polarisability, in the gas", "formula": "C2H5FOSi", "ligands": {"OEt": "ethoxo"}, "about": "Each species is calculated as one molecule in vacuum, in its lowest form found. Molecules are chosen to fill series, and some have never been made.", "series": ["The ions of Si(OEt)X, in the gas", "The ions of SiFX, in the gas", "The ions of SiFₙ(OEt), in the gas", "The ions of SiF₂₋ₙ(OEt)ₙ, in the gas"], "method": {"structure": "The lowest form found of the neutral, a singlet, from starts that the learned potential OrbMol-v2 proposed. It was relaxed in ωB97X-D3(BJ), in PySCF.", "cross_section": "The binary-encounter-Bethe (BEB) model of Kim and Rudd (Phys. Rev. A 50, 3954), a formula with no fitted constant, on the binding and kinetic energies of Hartree–Fock orbitals from PySCF 2.15.1. Those are in def2-TZVP. The level with the largest share (95%) of the orbital that ωB97X-D3(BJ)'s ion lacks is moved to ωB97M-V's vertical ionisation energy, as is any that lies above that, and the others keep Hartree–Fock's energies, which are often too deep. The rates depend strongly on those levels, so they're rougher than the peak. It's the total over all the ions that a collision gives, but leaves out excitation followed by autoionisation. Orbitals of like energies are listed together. Atoms beyond Ne have that basis uncontracted, and SBKJC core potentials, after Huo and Kim (Chem. Phys. Lett. 319, 576). Ionisation from those cores is left out.", "on_G₀W₀'s_levels": "The same sum, on ωB97X-D3(BJ)'s orbitals in that basis, with their binding energies from PySCF's G₀W₀ (density-fitted, by analytic continuation), and with no level moved. Each estimates a band of the photoelectron spectrum, without spin–orbit coupling, though beyond about 20 eV a real band often breaks up into satellites. Levels that DFT puts deeper than 40 eV only keep DFT's energies, and are marked so. A level's make-up is Löwdin's, in the free atoms' orbitals.", "dipole_and_polarisability": "ωB97M-V without its VV10 term, in PySCF, with all electrons in x2c-TZVPPall and diffuse functions. The polarisability is the electronic part alone, from the dipole in small static fields."}, "checks_against_measurements": ["On 13 measured peak cross sections of main-group molecules (etchants, CO2 and halides of Si, Ga, Ge and Sn), BEB on Hartree–Fock's levels is off by a mean of 1.54 Å² (20.6%), and it misses the limits that were set beforehand (20% in values, 50% in their differences, and 85% of those with the right sign). Its mean signed error is -9.8%, and its largest is 3.71 Å². Its differences between related molecules are 38% off, and 10 of the 11 that are clearly not zero have the right sign. On those 13, BEB on G₀W₀'s levels is off by 22.7%, and misses the limits too. On 7 more (alcohols, oxides of nitrogen and C2H2), which are too few to judge, the two are off by 12.5% and 20.6%, or 16.1% and 19.5% with a rough value for SiMe4.", "The rates, and the cross sections away from the peak, aren't checked.", "On 240 measured photoelectron bands up to 20 eV, of 50 small closed-shell molecules with no metal (matched in order), G₀W₀ is off by a mean of 0.24 eV (1.6%) and at most 1.0 eV, which passes the limit of 3% that was set beforehand. On 58 measured first bands of closed shells, many with heavy atoms, G₀W₀ is off by a mean of 0.15 eV (1.3%) and at most 0.5 eV, which passes the limit of 3% that was set beforehand. Radicals' aren't checked.", "On 16 measured polarisabilities (of hydrides, halides, three metallocenes and OsO4), ωB97M-V is off by a mean of 0.31 Å³ (3.6%), which passes the limit of 6% that was set beforehand, as do its trends. It had no case like this one, so this counts as unchecked."], "vertical_ionisation_energy_eV": {"ωB97M-V": 10.07, "PBE0-D3(BJ)": 9.86, "r²SCAN-D4": 9.67, "B2GP-PLYP-D3(BJ)": 9.93, "CCSD(T)": 10.07}, "Hartree–Fock_orbitals_[binding_eV,kinetic_eV,electrons]": [[10.1, 22.1, 2, "moved to the ionisation energy"], [12.8, 49.1, 2], [13.1, 42.9, 2], [14.7, 33.3, 2], [15.1, 39.6, 2], [16.4, 43.5, 2], [17.3, 58.7, 2], [17.7, 75.5, 2], [18.2, 49.5, 2], [18.9, 56.7, 2], [20.4, 61.5, 2], [23.5, 38.9, 2], [27.9, 39.2, 2], [37.1, 69.6, 2], [42.9, 102.4, 2], [306.4, 436.0, 4], [559.7, 794.4, 2], [715.1, 1013.4, 2]], "BEB_cross_section_Å²": {"12 eV": 0.314, "15 eV": 1.01, "20 eV": 2.86, "30 eV": 6.12, "50 eV": 9.1, "70 eV": 9.97, "100 eV": 9.98, "200 eV": 8.26, "500 eV": 5.01, "1000 eV": 3.08}, "its_peak": {"eV": 84, "Å²": 10.1}, "BEB_rate_coefficient_for_Maxwellian_electrons_m³_per_s": {"kT = 2 eV": {"value": 1.7e-16, "with_the_methods'_highest_and_lowest_ionisation_energies": [1.7e-16, 2.1e-16]}, "kT = 3 eV": {"value": 1.5e-15, "with_the_methods'_highest_and_lowest_ionisation_energies": [1.5e-15, 1.7e-15]}, "kT = 5 eV": {"value": 1.1e-14, "with_the_methods'_highest_and_lowest_ionisation_energies": [1.1e-14, 1.1e-14]}, "kT = 10 eV": {"value": 6.1e-14, "with_the_methods'_highest_and_lowest_ionisation_energies": [6.1e-14, 6.3e-14]}}, "on_G₀W₀'s_levels": {"G₀W₀_levels_[binding_eV,kinetic_eV,electrons,make-up]": [[10.1, 27.2, 2, "50% Si 3s, 28% Si 3p"], [11.7, 52.6, 2, "56% O 2p, 25% C 2p"], [12.1, 50.3, 2, "46% O 2p, 25% H 1s"], [13.8, 41.4, 2, "39% C 2p, 29% H 1s"], [14.2, 34.2, 2, "50% C 2p, 34% H 1s"], [15.1, 59.7, 2, "47% F 2p, 30% C 2p"], [15.4, 69.1, 2, "74% F 2p"], [15.6, 58.6, 2, "46% F 2p, 21% C 2p"], [16.7, 37.3, 2, "44% C 2p, 24% O 2p"], [17.2, 60.0, 2, "51% F 2p"], [18.4, 49.9, 2, "30% F 2p, 21% O 2p"], [21.2, 40.1, 2, "31% C 2s, 27% H 1s"], [24.7, 40.7, 2, "51% C 2s, 25% H 1s"], [31.5, 69.9, 2, "65% O 2s"], [36.7, 102.4, 2, "87% F 2s"], [280.4, 435.5, 4, "99% C 1s", "DFT's"], [523.3, 793.8, 2, "100% O 1s", "DFT's"], [673.4, 1012.9, 2, "100% F 1s", "DFT's"]], "BEB_cross_section_Å²": {"12 eV": 0.284, "15 eV": 1.19, "20 eV": 3.46, "30 eV": 7.09, "50 eV": 10.3, "70 eV": 11.2, "100 eV": 11.2, "200 eV": 9.18, "500 eV": 5.55, "1000 eV": 3.4}, "its_peak": {"eV": 82, "Å²": 11.3}, "BEB_rate_coefficient_for_Maxwellian_electrons_m³_per_s": {"kT = 2 eV": 1.9e-16, "kT = 3 eV": 1.7e-15, "kT = 5 eV": 1.2e-14, "kT = 10 eV": 7e-14}, "agreement": "Its first level, at 10.14 eV, is 1% above ωB97M-V's vertical ionisation energy. Its peak is 12% above that on Hartree–Fock's levels, and its rate at kT = 3 eV is 15% above theirs."}, "in_ωB97M-V": {"dipole_moment_D": 1.5, "mean_polarisability_Å³": 8.65}, "atoms_in_ωB97X-D3(BJ)_Å": "Si 0.000 0.000 0.000; F 1.531 -0.386 0.399; C 0.590 -2.981 -1.881; C -0.003 -2.736 -0.507; O -0.613 -1.442 -0.447; H -0.175 -2.869 -2.653; H 1.000 -3.992 -1.940; H 1.397 -2.271 -2.081; H 0.767 -2.813 0.265; H -0.789 -3.462 -0.286", "run_times": ["ωB97X-D3(BJ) relaxations of a neutral species, with its vibrations, and its single points in four functionals and with spin–orbit coupling, and its ions at that structure, its Hartree–Fock orbitals and its dipole in small fields, in PySCF (10 atoms): 613 s on 4 vCPUs (AMD EPYC).", "ωB97X-D3(BJ) single points of a neutral and its cation, with the neutral's Hartree–Fock orbitals and G0W0 levels, in PySCF (10 atoms): 31 s on 4 vCPUs (AMD EPYC)."]}